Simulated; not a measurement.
{"formula": "CdIn2GeAs4", "space_group": "I-42m", "property": "refractive index and optical absorption", "method": {"name": "r²SCAN+rVV10 by independent particles, moved to HSE06's gap, without excitons, local fields, phonons or spin–orbit coupling", "program": "dft"}, "caution": "Some of these results are doubtful; see the notes after them.", "structure": {"cell": {"a": 6.022, "c": 11.698}, "sites": [["Cd", "2a", 0, 0, 0], ["In", "4d", 0, 0.5, 0.25], ["Ge", "2b", 0, 0, 0.5], ["As", "8i", 0.235, 0.235, 0.3812]], "relaxed_in": "r²SCAN+rVV10", "starting_structure": "a calculated one from the Alexandria database"}, "values": {"refractive_index_at_589_nm": null, "onset_of_direct_absorption_at_1_per_μm_eV": null}, "ground_state": {"method": "r²SCAN+rVV10", "program": "dft", "energy_above_hull_meV_per_atom": 6, "magnetic_order": "none"}, "notes_on_the_results": {"notes": ["The unshifted direct gap is under 0.15 eV. The dipoles grow as one over that gap, and a shift doesn't shrink them, so the absorption near the edge can be far too high. So none of the figures in these notes is given as a value.", "Optical spectrum by independent particles, in the DFT code with r²SCAN+rVV10, without excitons, local fields, phonons or spin–orbit coupling. Every transition is moved up by 0.33 eV, which makes the least direct gap 0.47 eV, as in HSE06. That is also its band gap.", "The transition across r²SCAN+rVV10's least direct gap, at Γ, is allowed: its Kane energy 2|p|²/m is 4.7 eV, as a mean over polarisations (0.00 across c and 14 along c). Another strong one lies only 0.11 eV higher, and isn't counted.", "Averaged over polarisations, absorption reaches 1 per μm (10⁴ cm⁻¹) at 0.61 eV, which is 0.14 eV above the band gap of 0.47 eV, and 10 per μm at 1.93 eV. At 589 nm (2.10 eV) it is 17 per μm.", "Some polarisation reaches 1 per μm at 0.51 eV, and at 0.65 eV all of them do, a spread of 0.14 eV. By axis, it is first reached at 0.65 eV across c and 0.51 eV along c.", "Up to 7 eV, the mean ε₂ has peaks of 13 at 2.4 eV and 16 at 4.5 eV.", "With the ions held, the mean permittivity is 12.66 in the static limit, for a long-wave index of 3.56 and a birefringence of 0.067. At 589 nm the mean refractive index is 4.39 (4.34 across c and 4.48 along c), with a birefringence of 0.146. That photon's energy lies above the direct gap, so the index there is the real part of a complex one, and can change fast with the wavelength. The mean index doesn't rise from 656 nm to 486, where it is 4.06 and 3.52, so it has no Abbe number.", "Sunlight (AM1.5G) offers 66.8 mA/cm² above the band gap of 0.47 eV, of which a film 500 nm thick on a mirror, with no reflection at its front, absorbs 61.5. With only the radiative loss of a perfect absorber with that gap, the film's efficiency would be 12.2%.", "The shift exceeds the gap that it corrects, so the strength of the absorption near the edge is uncertain.", "The remaining notes are on the crystal's structure and ground state.", "In r²SCAN+rVV10, a gap as narrow as this crystal's is often half the real one, or less."], "on_the_method": {"known_error": "Our tests don't cover a spectrum that fails its checks."}}, "run_times": {"this_property": ["HSE06 single point (8 atoms, 75 k-points): 27 s on 16 vCPUs (AMD EPYC).", "HSE06 single point with band energies (8 atoms, 75 k-points, bands at 3 k-points): 81 s on 16 vCPUs (AMD EPYC).", "r²SCAN+rVV10 single point with independent-particle optics, 2 runs (8 atoms, 147 k-points): 21 s (1 k-point for the optics, 11 empty bands) and 2.8 min (39 empty bands) on 4 vCPUs (AMD EPYC).", "Together these used 41 vCPU-minutes."]}}